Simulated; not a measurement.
{"material": "amorphous SiO₂/largely crystalline HfO₂ with an oxide layer of 75% Ce and 25% V", "family": "dipole layers between amorphous silica and largely crystalline hafnia", "design": {"dopant": "V", "codopant": "Ce", "share": 75}, "added_cations_1e14_per_cm2": {"Ce": 5.44, "V": 1.81}, "method": "Learned potentials made this structure. NEP89 quenched the two films, and PET-MAD relaxed them, and then, with every mass set to 25 u, melted the middle of the stack at 5000 K, held it at 3200 K for 4.5 ps, cooled it to 1400 K in 9 ps and then to 100 K, and relaxed it. r²SCAN at 500 eV (PAW, Γ point, dipole correction) then relaxed it for up to 12 steps, towards 0.12 eV/Å. Atoms tagged 0 stayed where the potentials put them, and those tagged 2 moved as one body. The undoped stacks' and crystalline oxides' values were calculated beforehand in the DFT code, with the same PAW files. A threshold shift is the vacuum step of a blank, which is the same stack with a layer of HfO₂, less this stack's.", "check_against_measurements": "This method missed its check: for six elements, differences between mean shifts were 0.32 V off, where 0.25 was allowed and predicting no change gives 0.44. That supports a large change's direction, and not its size. The other quantities are unchecked. No measured shift was compared for Ce. No measured shift was compared for V.", "limits": "There is no silicon channel, gate metal or fixed charge, and the layer was put at the interface by hand. The potentials have no explicit long-range electrostatics. PET-MAD's energies favour large dipoles more than r²SCAN's do, so it probably exaggerates differences between layers. The slab's free faces can set its gap. The melt's height is fixed by an assumed volume for each oxide, which the added thickness mostly repeats.", "note": "This is one small glass. Its step scatters from glass to glass by 0.6 to 1.2 V, depending on the layer, so only the mean of many is a prediction. A state's shares are as the DFT code divides it among the atoms, and another division would give other shares.", "zero_of_the_shifts": "The blank only adds HfO₂ to HfO₂, which should shift nothing, yet its vacuum step lies 0.26 ± 0.05 V from that of the stack with no layer, for an unknown cause. So the zero of these shifts is unsure by about that much, and those from the blank were mostly more negative than the measured ones.", "threshold_shift_of_all_cells_V": {"mean": -0.461, "standard_error": 0.061, "cells": 122, "mean_from_the_stack_with_no_layer": -0.198}, "r2SCAN": {"vacuum_step_hafnia_less_silica_eV": -2.105, "slab_gap_eV": 1.14, "highest_filled_state_shares": {"Si": 0.02, "O": 0.92, "Hf": 0.0, "Ce": 0.06, "V": 0.0}, "lowest_empty_state_shares": {"Si": 0.0, "O": 0.05, "Hf": 0.0, "Ce": 0.94, "V": 0.01}, "threshold_shift_V": 0.326, "largest_force_left_eV_per_angstrom": 0.091, "dopants": {"Ce": {"effective_coordination_number": 4.76, "oxygen_bond_angstrom": 2.22, "share_of_its_oxygens_on_Si": 0.58, "share_of_its_oxygens_on_Hf": 0.25}, "V": {"effective_coordination_number": 3.94, "oxygen_bond_angstrom": 1.729, "share_of_its_oxygens_on_Si": 0.25, "share_of_its_oxygens_on_Hf": 0.5}}, "Si_O_Si_bridges": 38, "oxygens_on_one_Si": 20, "O_O_bonds": 0}, "structure_from_the_learned_potentials": {"cell_angstrom": [10.5, 10.5, 30.0], "elements": "Si O O Si O O O O O O O O O O Si O O O O Si O Si O Si O O O Si O O Si O Si Si O O O O O Si O O Si Si Si Si Si O O O O O O Si Si O O O Si Si Si Si O O O O O O Si Si O O O O O Hf O O Hf Hf O O O Hf Hf O Hf O Hf O O Hf O O O O O O O O O O Hf Hf O Hf O Hf Hf Hf O O Hf O O O O O O O O Hf O O O O O O Hf O O Hf O Hf Hf O Hf O Hf Hf Hf O O O O O O O Ce O O V O O O Ce O O V O O O O O Ce Ce O Ce Ce", "tags": "0110000011001011011111110101001001100110111010111110011011000011000001101222211212122212221112222212212111211111211122111211212112221111222121221111111111111111111111111", "positions_angstrom": [[5.218, 5.362, 8.196], [2.325, 5.241, 9.487], [0.085, 3.752, 9.636], [4.324, 3.213, 6.307], [1.137, 1.319, 6.123], [6.629, 0.207, 6.325], [0.399, 10.289, 8.277], [4.559, 6.758, 7.637], [2.332, 2.899, 10.665], [0.998, 9.886, 14.728], [2.836, 3.386, 5.665], [2.194, 7.564, 6.853], [1.058, 8.242, 10.03], [7.838, 1.337, 8.442], [1.695, 3.739, 9.417], [6.325, 2.728, 10.382], [4.456, 1.588, 6.436], [9.316, 9.584, 10.159], [7.992, 4.346, 9.61], [5.51, 4.877, 16.377], [5.492, 5.272, 9.783], [4.232, 9.993, 9.628], [3.272, 0.59, 10.25], [6.207, 9.546, 11.611], [0.028, 6.51, 5.704], [0.652, 0.941, 10.5], [10.154, 7.907, 7.858], [10.25, 5.808, 12.034], [5.563, 3.87, 5.431], [4.366, 4.037, 7.729], [0.784, 0.518, 13.575], [4.326, 9.26, 6.484], [7.028, 4.199, 6.133], [9.469, 4.87, 9.339], [9.93, 4.411, 12.8], [3.38, 8.829, 8.849], [7.637, 2.713, 6.341], [4.779, 9.096, 10.886], [8.421, 8.603, 14.652], [1.472, 2.885, 6.401], [6.9, 4.989, 11.981], [9.964, 0.111, 12.658], [8.688, 9.583, 17.332], [0.607, 7.782, 6.534], [4.39, 6.524, 14.174], [0.201, 0.11, 6.655], [9.75, 0.399, 11.049], [6.676, 0.097, 10.47], [0.498, 1.842, 14.501], [6.592, 3.787, 16.912], [6.12, 10.396, 12.981], [1.792, 2.91, 7.993], [9.182, 0.542, 6.344], [6.666, 4.344, 10.539], [7.328, 1.492, 9.996], [9.522, 5.233, 7.754], [7.1, 8.234, 11.799], [5.252, 5.155, 14.781], [10.381, 8.952, 9.09], [7.81, 1.194, 6.841], [5.103, 0.162, 6.877], [3.623, 8.076, 7.423], [9.745, 5.999, 10.48], [8.665, 1.579, 10.915], [5.194, 0.178, 8.485], [0.514, 9.245, 5.82], [6.644, 5.122, 7.428], [0.252, 3.848, 5.928], [9.777, 5.136, 6.167], [2.102, 1.346, 11.045], [5.606, 7.607, 14.262], [8.309, 4.967, 5.445], [1.811, 2.122, 18.731], [5.342, 8.542, 22.745], [5.344, 5.823, 22.56], [1.846, 7.077, 24.142], [1.845, 5.824, 22.56], [9.592, 7.042, 12.872], [10.467, 8.548, 19.338], [5.34, 1.822, 24.133], [8.068, 2.255, 14.378], [3.59, 0.529, 24.498], [6.824, 2.002, 20.223], [7.091, 9.66, 23.03], [0.093, 4.414, 23.048], [1.84, 3.297, 22.752], [7.24, 3.541, 18.853], [7.089, 2.969, 24.568], [8.839, 1.822, 24.136], [8.842, 3.3, 22.755], [4.003, 4.688, 17.055], [2.497, 6.153, 16.997], [0.196, 4.618, 20.77], [7.091, 8.224, 24.564], [1.836, 0.573, 22.547], [8.846, 5.828, 22.566], [8.839, 0.575, 22.547], [1.844, 8.544, 22.744], [7.073, 10.066, 20.954], [0.09, 2.968, 24.569], [5.34, 0.571, 22.546], [3.645, 7.15, 20.319], [3.592, 4.412, 23.04], [5.337, 0.572, 20.334], [1.728, 7.375, 18.597], [5.236, 5.82, 20.512], [3.594, 8.225, 24.563], [1.751, 0.851, 20.46], [0.027, 3.295, 18.96], [1.893, 6.017, 20.379], [3.484, 9.903, 20.843], [3.187, 6.753, 15.227], [5.343, 7.076, 24.143], [3.488, 4.628, 20.877], [3.589, 1.932, 20.575], [7.187, 4.922, 20.837], [7.089, 0.527, 24.503], [3.596, 5.78, 24.515], [3.209, 10.108, 17.147], [8.793, 7.467, 19.355], [5.338, 4.311, 19.226], [3.593, 9.66, 23.026], [8.928, 4.701, 18.823], [0.302, 7.157, 20.795], [7.093, 5.78, 24.52], [8.902, 0.334, 16.348], [8.843, 8.546, 22.752], [10.486, 9.904, 20.938], [9.038, 5.929, 20.453], [5.343, 3.296, 22.749], [0.1, 5.781, 24.523], [1.839, 1.822, 24.135], [0.022, 1.94, 20.553], [8.669, 0.832, 20.411], [3.323, 8.865, 19.018], [3.949, 6.469, 12.611], [0.094, 9.662, 23.028], [0.088, 0.527, 24.504], [8.845, 7.079, 24.149], [3.532, 3.315, 19.089], [7.092, 4.414, 23.045], [1.344, 6.086, 12.136], [3.59, 2.97, 24.564], [0.097, 8.225, 24.562], [4.202, 7.584, 17.618], [8.628, 5.701, 14.965], [2.059, 0.891, 12.611], [6.226, 6.322, 16.92], [9.466, 3.726, 14.804], [5.204, 9.62, 18.907], [4.769, 1.767, 18.335], [5.963, 7.756, 17.832], [1.561, 9.967, 18.985], [8.79, 2.203, 18.802], [1.94, 4.75, 18.707], [1.074, 1.016, 16.52], [9.99, 8.592, 17.171], [3.137, 1.909, 16.093], [4.282, 0.911, 16.832], [0.757, 6.026, 16.08], [0.099, 2.896, 16.911], [8.974, 10.064, 18.871], [7.212, 8.872, 17.201], [6.222, 7.185, 19.39], [7.317, 6.725, 13.3], [2.659, 6.933, 10.828], [5.612, 0.546, 15.874], [10.185, 7.588, 15.023], [7.445, 0.254, 14.586]]}, "structure_after_r2SCAN": {"cell_angstrom": [10.5, 10.5, 30.0], "elements": "Si O O Si O O O O O O O O O O Si O O O O Si O Si O Si O O O Si O O Si O Si Si O O O O O Si O O Si Si Si Si Si O O O O O O Si Si O O O Si Si Si Si O O O O O O Si Si O O O O O Hf O O Hf Hf O O O Hf Hf O Hf O Hf O O Hf O O O O O O O O O O Hf Hf O Hf O Hf Hf Hf O O Hf O O O O O O O O Hf O O O O O O Hf O O Hf O Hf Hf O Hf O Hf Hf Hf O O O O O O O Ce O O V O O O Ce O O V O O O O O Ce Ce O Ce Ce", "tags": "0110000011001011011111110101001001100110111010111110011011000011000001101222211212122212221112222212212111211111211122111211212112221111222121221111111111111111111111111", "positions_angstrom": [[5.218, 5.362, 8.196], [2.296, 5.274, 9.409], [0.076, 3.807, 9.662], [4.324, 3.213, 6.307], [1.137, 1.319, 6.123], [6.629, 0.207, 6.325], [0.399, 10.289, 8.277], [4.559, 6.758, 7.637], [2.328, 2.96, 10.646], [0.847, 10.095, 14.728], [2.836, 3.386, 5.665], [2.194, 7.564, 6.853], [1.051, 8.313, 10.044], [7.838, 1.337, 8.442], [1.675, 3.774, 9.385], [6.275, 2.726, 10.345], [4.456, 1.588, 6.436], [9.298, 9.608, 10.131], [7.987, 4.346, 9.646], [5.193, 5.09, 16.28], [5.482, 5.283, 9.782], [4.179, 10.037, 9.597], [3.197, 0.619, 10.204], [6.14, 9.568, 11.536], [0.028, 6.51, 5.704], [0.607, 1.024, 10.457], [10.154, 7.907, 7.858], [10.162, 6.022, 11.952], [5.563, 3.87, 5.431], [4.366, 4.037, 7.729], [0.675, 0.668, 13.513], [4.326, 9.26, 6.484], [7.028, 4.199, 6.133], [9.446, 4.901, 9.331], [9.813, 4.626, 12.715], [3.38, 8.829, 8.849], [7.637, 2.713, 6.341], [4.698, 9.155, 10.865], [8.184, 8.848, 14.541], [1.472, 2.885, 6.401], [6.819, 4.952, 11.99], [9.924, 0.145, 12.592], [8.362, 9.797, 17.155], [0.607, 7.782, 6.534], [4.193, 6.707, 14.086], [0.201, 0.11, 6.655], [9.716, 0.44, 10.986], [6.682, 0.1, 10.432], [0.3, 2.008, 14.376], [6.25, 3.984, 16.805], [5.996, 10.43, 12.888], [1.792, 2.91, 7.993], [9.182, 0.542, 6.344], [6.635, 4.331, 10.532], [7.3, 1.509, 9.967], [9.522, 5.233, 7.754], [6.993, 8.234, 11.681], [5.008, 5.323, 14.679], [10.381, 8.952, 9.09], [7.81, 1.194, 6.841], [5.103, 0.162, 6.877], [3.623, 8.076, 7.423], [9.694, 6.116, 10.385], [8.623, 1.618, 10.904], [5.194, 0.178, 8.485], [0.514, 9.245, 5.82], [6.644, 5.122, 7.428], [0.252, 3.848, 5.928], [9.777, 5.136, 6.167], [2.059, 1.413, 11.006], [5.406, 7.778, 14.196], [8.309, 4.967, 5.445], [1.448, 2.387, 18.578], [4.952, 8.827, 22.546], [4.953, 6.108, 22.362], [1.455, 7.363, 23.944], [1.454, 6.109, 22.362], [9.417, 7.226, 12.754], [10.111, 8.802, 19.158], [4.95, 2.107, 23.935], [7.875, 2.483, 14.256], [3.2, 0.814, 24.3], [6.453, 2.26, 20.061], [6.701, 9.945, 22.832], [-0.298, 4.7, 22.85], [1.449, 3.582, 22.553], [6.877, 3.813, 18.734], [6.698, 3.255, 24.37], [8.449, 2.107, 23.938], [8.451, 3.586, 22.557], [3.668, 4.896, 16.906], [2.186, 6.371, 16.82], [-0.178, 4.889, 20.58], [6.701, 8.509, 24.366], [1.445, 0.859, 22.349], [8.456, 6.114, 22.368], [8.448, 0.86, 22.349], [1.454, 8.829, 22.546], [6.69, 10.328, 20.754], [-0.301, 3.254, 24.371], [4.95, 0.856, 22.348], [3.268, 7.413, 20.12], [3.201, 4.697, 22.842], [4.967, 0.831, 20.132], [1.369, 7.637, 18.402], [4.85, 6.103, 20.324], [3.203, 8.511, 24.365], [1.383, 1.113, 20.266], [-0.347, 3.557, 18.801], [1.519, 6.283, 20.182], [3.096, 10.165, 20.626], [2.935, 6.945, 15.066], [4.952, 7.361, 23.945], [3.101, 4.9, 20.693], [3.222, 2.2, 20.412], [6.813, 5.189, 20.639], [6.698, 0.813, 24.305], [3.205, 6.066, 24.317], [2.888, 10.353, 16.969], [8.417, 7.744, 19.165], [4.962, 4.586, 19.063], [3.202, 9.946, 22.828], [8.57, 4.971, 18.636], [-0.072, 7.421, 20.605], [6.703, 6.066, 24.322], [8.653, 0.571, 16.215], [8.453, 8.832, 22.554], [10.121, 10.176, 20.744], [8.66, 6.206, 20.253], [4.952, 3.582, 22.551], [-0.29, 6.067, 24.325], [1.448, 2.107, 23.937], [-0.349, 2.205, 20.376], [8.296, 1.089, 20.214], [2.956, 9.127, 18.804], [3.885, 6.565, 12.508], [-0.297, 9.948, 22.83], [-0.303, 0.813, 24.306], [8.455, 7.364, 23.95], [3.171, 3.575, 18.92], [6.701, 4.7, 22.847], [1.246, 6.279, 12.108], [3.199, 3.255, 24.366], [-0.294, 8.51, 24.364], [3.862, 7.813, 17.455], [8.404, 5.915, 14.842], [1.986, 0.989, 12.588], [5.887, 6.533, 16.839], [9.308, 3.942, 14.67], [4.85, 9.864, 18.696], [4.421, 2.01, 18.188], [5.62, 8.022, 17.684], [1.179, 10.25, 18.757], [8.42, 2.47, 18.634], [1.585, 5.002, 18.524], [0.76, 1.204, 16.438], [9.664, 8.813, 17.021], [2.804, 2.18, 15.966], [3.958, 1.171, 16.667], [0.479, 6.193, 15.9], [-0.233, 3.11, 16.759], [8.619, 10.316, 18.685], [6.871, 9.134, 17.0], [5.87, 7.489, 19.256], [7.08, 6.778, 13.218], [2.635, 6.963, 10.741], [5.273, 0.852, 15.69], [9.917, 7.818, 14.863], [7.198, 0.514, 14.476]]}, "run_times": ["melt and quench of 2 cells with the learned potential PET-MAD, 64 runs (169 atoms): 2,076 to 7,426 s each on 4 vCPUs (AMD EPYC, Intel Xeon).", "r²SCAN relaxation, 126 runs (169 atoms): 527 to 4,284 s each on 16 vCPUs (AMD EPYC, Intel Xeon).", "HSE06 single point, 4 runs (169 atoms): 1,064 to 1,341 s each on 16 vCPUs (AMD EPYC, Intel Xeon).", "r²SCAN relaxation, with no result as it passed its time limit: 21,604 s on 16 vCPUs (Intel Xeon)."]}